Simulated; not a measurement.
{"formula": "NbCl4", "space_group": "C2/m", "property": "phonon spectrum", "method": {"name": "harmonic phonons by finite displacements in r²SCAN+rVV10", "program": "The DFT code for the forces and phonopy 4.13 for the interpolation, with our own scripts for the force constants and sums", "known_error": "In our tests of r²SCAN on insulators without moments, the highest optical frequency at Γ, without any longitudinal shift, was typically 1.3% from the measured one (91 crystals) and the entropy at 298 K 1.2% (62), with nine in ten within about 6 and 4%, but one soft polar mode was 30% too low."}, "notes": ["The force constants are from frozen waves at 6 distinct wavevectors, on a superlattice that is at least 13 Å across.", "The LO–TO splitting is from Born charges and ε∞ found by perturbation theory with r²SCAN.", "The optical frequencies at Γ are without the shift of the longitudinal modes.", "The sums over the modes are given whether or not the crystal survives to each temperature, and leave out anharmonicity and thermal expansion.", "An instability between the calculated wavevectors could be missed, as could a weak one to a uniform strain.", "The Debye temperature is that of a Debye spectrum with the same mean frequency, and can lie far from the usual one, which rests on the sound waves.", "The dispersion's lines are in the reciprocal axes of the conventional cell, and run from Γ up to the wave that doubles the primitive cell. A point with * is interpolated, which is least sure for the lowest branches, and can make a real mode imaginary. At ζ = 0 the longitudinal modes have their shift for that direction.", "Wavevectors q are in the reciprocal axes of the conventional cell.", "The remaining notes are on the crystal's structure and ground state.", "The gap of a halide in r²SCAN+rVV10 is typically 25 to 35% too narrow, by our tests."], "structure": {"cell": {"a": 11.724, "b": 6.801, "c": 8.185, "beta": 131.88}, "sites": [["Nb", "4g", 0, 0.2194, 0], ["Cl", "4i", 0.2175, 0, 0.1807], ["Cl", "4i", 0.3099, 0, 0.8416], ["Cl", "8j", 0.0308, 0.2448, 0.3087]], "relaxed_in": "r²SCAN+rVV10", "starting_structure": "a measured one from the Crystallography Open Database"}, "values": {"has_imaginary_modes": false, "highest_frequency_cm-1": 444, "optical_frequencies_at_gamma_cm-1": [51, 66, 92, 105, 114, 121, 125, 129, 134, 140, 157, 177, 198, 208, 219, 233, 239, 246, 262, 264, 278, 334, 353, 367, 371, 383, 392], "highest_longitudinal_frequency_at_gamma_cm-1": 444, "frequencies_at_zone_boundary_cm-1": {"q = (0, 0, 1/2)": [23, 28, 56, 64, 69, 90, 108, 122, 123, 128, 128, 134, 138, 161, 173, 192, 204, 218, 233, 239, 246, 264, 268, 278, 336, 350, 365, 373, 378, 429], "q = (1, 0, 1/2)": [29, 29, 50, 59, 81, 90, 108, 109, 122, 123, 124, 133, 148, 162, 180, 192, 206, 219, 232, 239, 244, 263, 266, 278, 339, 349, 366, 380, 381, 421], "q = (1, 0, 0)": [40, 52, 61, 65, 80, 91, 104, 119, 121, 122, 129, 132, 149, 163, 173, 186, 202, 218, 232, 240, 245, 266, 272, 278, 341, 353, 362, 370, 390, 404], "q = (1/2, 1/2, 0)": [51, 62, 63, 64, 85, 86, 106, 108, 122, 128, 138, 144, 150, 173, 174, 177, 183, 193, 233, 249, 251, 269, 278, 302, 335, 352, 368, 370, 381, 382], "q = (1/2, 1/2, 1/2)": [56, 64, 65, 66, 85, 85, 106, 109, 123, 129, 137, 143, 153, 174, 176, 177, 181, 193, 233, 251, 251, 263, 276, 300, 333, 350, 365, 367, 397, 401]}, "dispersion_cm-1": {"(ζ, 0, 0)": {"ζ = 0": [0, 0, 0, 51, 66, 92, 105, 114, 121, 125, 134, 135, 140, 157, 177, 198, 208, 219, 233, 239, 248, 262, 264, 279, 334, 353, 367, 371, 392, 396], "ζ = 1/2*": [28, 37, 44, 59, 74, 90, 106, 116, 121, 127, 128, 133, 144, 159, 175, 193, 205, 218, 231, 241, 247, 264, 269, 278, 338, 352, 364, 365, 392, 398], "ζ = 1": [40, 52, 61, 65, 80, 91, 104, 119, 121, 122, 129, 132, 149, 163, 173, 186, 202, 218, 232, 240, 245, 266, 272, 278, 341, 353, 362, 370, 390, 404]}, "(0, ζ, 0)": {"ζ = 0": [0, 0, 0, 51, 66, 105, 114, 117, 121, 125, 129, 134, 140, 157, 177, 198, 208, 219, 233, 246, 259, 264, 279, 280, 334, 359, 367, 371, 383, 392], "ζ = 1/2*": [46, 59, 63, 71, 83, 87, 105, 107, 121, 128, 138, 145, 151, 171, 176, 177, 184, 193, 232, 251, 252, 266, 282, 301, 333, 359, 367, 369, 380, 388], "ζ = 1": [40, 52, 61, 65, 80, 91, 104, 119, 121, 122, 129, 132, 149, 163, 173, 186, 202, 218, 232, 240, 245, 266, 272, 278, 341, 353, 362, 370, 390, 404]}, "(0, 0, ζ)": {"ζ = 0": [0, 0, 0, 51, 66, 92, 105, 114, 121, 125, 131, 134, 140, 157, 178, 198, 208, 219, 233, 239, 246, 262, 264, 279, 334, 353, 367, 371, 385, 432], "ζ = 1/4*": [15, 19, 40, 58, 68, 91, 107, 118, 121, 127, 130, 134, 140, 158, 175, 195, 206, 219, 232, 240, 246, 263, 266, 278, 335, 351, 366, 372, 382, 430], "ζ = 1/2": [23, 28, 56, 64, 69, 90, 108, 122, 123, 128, 128, 134, 138, 161, 173, 192, 204, 218, 233, 239, 246, 264, 268, 278, 336, 350, 365, 373, 378, 429]}}, "density_of_states": {"bin_width_cm-1": 25, "percent_of_modes": [1, 4, 9, 7, 11, 10, 7, 8, 3, 7, 8, 5, 0, 4, 9, 5, 2, 0]}, "mean_frequency_cm-1": 199, "mean_frequency_by_element_cm-1": {"Nb": 198, "Cl": 199}, "debye_temperature_of_the_mean_frequency_K": 381, "widest_gap_cm-1": 30, "branch_groups": [{"branches": 18, "range_cm-1": [0, 220], "kinetic_energy_percent": {"Cl": 79, "Nb": 21}}, {"branches": 6, "range_cm-1": [230, 302], "kinetic_energy_percent": {"Cl": 84, "Nb": 16}}, {"branches": 1, "range_cm-1": [332, 341], "kinetic_energy_percent": {"Cl": 82, "Nb": 18}}, {"branches": 5, "range_cm-1": [349, 444], "kinetic_energy_percent": {"Cl": 76, "Nb": 24}}], "zero_point_energy_meV_per_atom": 36.9, "vibrational_free_energy_meV_per_atom": {"50 K": 36, "100 K": 32, "200 K": 14, "298 K": -14, "600 K": -142, "1000 K": -370}, "vibrational_entropy_J_per_K_mol_atoms": {"50 K": 3.9, "100 K": 11.0, "200 K": 23.1, "298 K": 31.8, "600 K": 48.3, "1000 K": 60.9}, "isochoric_heat_capacity_J_per_K_mol_atoms": {"50 K": 6.7, "100 K": 13.9, "200 K": 20.5, "298 K": 22.7, "600 K": 24.3, "1000 K": 24.7}, "isochoric_specific_heat_at_298_K_J_per_g_K": 0.484, "mean_on_site_force_constant_N_per_m": {"Nb": 296, "Cl": 106}, "rms_displacement_along_one_axis_at_298_K_Å": {"Nb": 0.12, "Cl": 0.147}, "rms_displacement_along_one_axis_at_0_K_Å": {"Nb": 0.041, "Cl": 0.06}, "rms_displacement_by_axis_at_298_K_Å": {"Nb": {"a": 0.125, "b": 0.1, "c": 0.137}, "Cl": {"a": 0.155, "b": 0.129, "c": 0.157}}}, "measured": ["Measured: heat capacity 28.64 cal/(mol K) (298 K).", "Measured: heat capacity 28.64 cal/(mol K), or 23.97 J/(K·mol of atoms) (298 K).", "Measured: standard entropy 44 cal/(mol K), or 36.8 J/(K·mol of atoms) (298 K).", "Measured: standard entropy 44 cal/(mol K) (298 K)."], "ground_state": {"method": "r²SCAN+rVV10", "program": "dft", "energy_above_hull_meV_per_atom": 0, "magnetic_order": "none"}, "notes_on_the_results": {"notes": ["The zone's boundary is listed only where a wave doubles the cell. The softest mode there has 59% of its kinetic energy on Cl and 41% on Nb, and moves the atoms mostly along a."]}, "run_times": {"this_property": ["r²SCAN+rVV10 single point (10 atoms, 128 k-points): 21 s on 4 vCPUs (AMD EPYC).", "r²SCAN+rVV10 single point, 77 runs: from 9 s (10 atoms, 128 k-points) to 28 s (20 atoms, 64 k-points) on 16 vCPUs, summing to 20 min.", "r²SCAN DFPT permittivity and Born charges with their ground state (10 atoms, 96 k-points, further k-points of its own for the field's response): 16 s on 16 vCPUs (AMD EPYC).", "phonopy, phonon spectrum and thermal properties from given force constants (10 atoms): 3 s on 4 vCPUs (Intel Xeon).", "phonopy, phonon density of states from given force constants (10 atoms): 2 s on 4 vCPUs (Intel Xeon).", "phonopy, phonon dispersion from given force constants (10 atoms): 1 s on 4 vCPUs (Intel Xeon).", "Together these used 5.5 vCPU-hours."]}}